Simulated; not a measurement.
{"defect": "interstitial H", "place": "1.2 Å into the amorphous SiO₂ from interface 2, β-Ga₂O₃(-201) over amorphous SiO₂", "stack": "amorphous SiO₂ on β-Ga₂O₃(-201)", "series": ["interstitial H in a stack of amorphous SiO₂ on β-Ga₂O₃(-201), by its depth at interface 1, β-Ga₂O₃(-201) under amorphous SiO₂"], "model": "The clean cell has 249 atoms and is 10.6 × 10.6 Å in the plane. It repeats 14 Å of β-Ga₂O₃ and 13 Å of amorphous SiO₂, with no vacuum. The periodic stack has 14 Å of β-Ga₂O₃(-201), at its own lattice, and 13 Å of amorphous SiO₂, with two abrupt interfaces and no hydrogen. The glass was melted and quenched between the crystal's faces, with springs to keep the crystal whole, on the learned potential NEP89, and then annealed on the learned potential PET-MAD, while a restraint kept the layers from polarising along the normal. This one was chosen from 8 that r²SCAN relaxed, by their energies, gaps, built-in fields and odd coordinations. r²SCAN aged it by keeping whichever of 210 local disturbances lowered it, and relaxed its atoms and its period. In r²SCAN its highest filled orbital is a tail state, mostly on one O atom. It is one model of many possible local structures. In HSE06 the clean stack has filled states on O up to 0.4 eV over the crystal's valence edge, which can take a hole from a defect.", "method": "Plane-wave PAW DFT in our DFT code, with waves that fade out about a cutoff of 510 eV and end at 561, the one k-point (¼, ¼, ¼) and 0.01 eV of Gaussian smearing. The meta-GGA r²SCAN and the screened hybrid HSE06 each relaxed all the atoms, at a fixed lattice. The learned potential PET-MAD, which knows no charge, relaxed 78 starts near this site and proposed 26 forms. Rough neutral single points, and then the relaxed states' orbitals, suggested which charges could be stable with the Fermi level between about -0.5 and 5.8 eV on HSE06's scale below. No charge past ±4 was tried, nor past ±2 in a cell that differs from the clean one only by an O atom or an added H. r²SCAN relaxed the likeliest forms, and some that were built by rule, with the charge +1, 0 or −1. In each charge that it held, it also relaxed any new form among the lowest two that another learned potential found from those forms and 32 or more distortions. That search had two rounds, whose starts and forms are counted together, repeats included. The second had more and other distortions, and handed up to twice as many forms to r²SCAN. HSE06 relaxed the lowest of them and further starts, with the charge +1, 0 or −1. Each charge's lowest state was then solved again, in every functional, with a free spin and a search for lower electronic states. A charge counts only if it stays at the defect. Its periodic images are removed by this study's own solution of Komsa and Pasquarello's model, with a Gaussian charge and a fitted dipole between layers of calculated permittivity, lined up at the far atoms. As a check, HSE06 relaxed each state again in a cell of twice the area, without that search. A layer's band edges are calculated apart, in the same functional on a k-mesh, and lined up by the potential at its inner atoms. They are the bulk material's, and lack a thin layer's confinement, though a monolayer's are those of the lone sheet. A crystal's have r²SCAN's shift from spin–orbit coupling, which nothing else has, and a glass's lie in the tails of its bands. No energy has vibrations or temperature.", "known_errors": "Against 10 measured levels of dangling bonds at Si and SiC under SiO₂, HSE06 was 0.58 eV off on average (28% of the gap). That failed our check, as it did no better between like cases than predicting no change. On Si its +1/0 levels were on average 0.31 eV too low (28%), and its 0/−1 levels 0.13 eV too high (12%). On SiC those of a C adatom over a second-layer C, which may not be the measured centre, were 2.01 eV too high (62%). Against 46 measured levels of main-group defects in bulk crystals, placed in the middle of such stacks' channels, HSE06 gave a value for 43, and was 0.13 eV off on average (7% of the gap). That missed our marks, but beat predicting no change between like cases. Against 24 measured levels of transition metals placed likewise, HSE06 was 0.18 eV off on average (13% of the gap). That passed our check. Against 9 measured levels in insulators, which are less surely assigned, HSE06 gave a value for 7, and was 0.54 eV off on average (8% of the insulator's calculated gap), mostly too low. That missed our marks, but beat predicting no change between like cases. Against 36 measured valence offsets at insulators, HSE06 was 0.73 eV off on average (36% of their size), mostly too low. That missed our marks, but beat predicting no change between like cases. HSE06's isotropic hyperfine couplings were a median of 22% from 9 measured ones. That missed our marks, but beat predicting no change between like cases. This stack's HSE06 barrier for holes from β-Ga₂O₃ into amorphous SiO₂, as a mean over its interfaces, is 0.39 eV (39%) under the median of 3 laboratories' measurements, which span 0.8 eV. A 4×4 k-mesh moved r²SCAN's formation energies of seven defects by up to 0.03 eV (about 1%) in a stack on Si that is 12 Å wide, and a Si vacancy's by 0.18 eV (about 5%) in one of 11 Å. The search for forms had one round unless the method says two, and it can miss a lower one, above all in a glass. After one round, a harder search put some charge over 0.1 eV lower in r²SCAN in 18 of 70 random defects, by 0.55 eV on average (19% of those formation energies) and up to 1.3. After two, a third round did so in 8 of 50 others, by 0.47 eV on average (23% of those formation energies) and up to 1.0. A state with fewer than two unpaired electrons had our DFT code's light search for lower electronic states, and its standard one lowered none of 180 such states. In 139 defects, VASP's r²SCAN levels on the same structures differed by 0.02 eV on average (0.8% of the first layer's HSE06 gap).", "notes": ["The defect may have further levels in its own layer's wider gap, since a charge whose orbital lies in the bands of β-Ga₂O₃ can't be kept on it here.", "At a level outside the gap of β-Ga₂O₃, one of the two charges would in time give its carrier to those bands. It stays at the defect here, since this thin cell's gap is wider or its own atoms hold it."], "conventions": "Edges, levels and orbitals count from each functional's own valence edge of β-Ga₂O₃, where that layer comes nearest to the defect. A formation energy has the Fermi level there, and exchanges atoms with H₂ molecules. Atoms keep their numbers in the clean stack. The near atoms' places count from the defect's centre, with z across the layers. Each is at its periodic image nearest that, so a bond may cross the cell's edge. An IAO charge is an atom's charge in our DFT code's intrinsic atomic orbitals. A distortion includes any shift of whole layers against each other, which so small a cell can exaggerate.", "band_edges_eV": {"HSE06": {"β-Ga₂O₃": {"valence": 0.0, "conduction": 4.19}, "amorphous SiO₂": {"valence": -0.4, "conduction": 7.08}}, "HISS": {"β-Ga₂O₃": {"valence": 0.0, "conduction": 5.35}, "amorphous SiO₂": {"valence": -0.41, "conduction": 8.14}}, "TASK": {"β-Ga₂O₃": {"valence": 0.0, "conduction": 4.22}, "amorphous SiO₂": {"valence": -0.46, "conduction": 8.04}}, "r²SCAN": {"β-Ga₂O₃": {"valence": 0.0, "conduction": 3.02}, "amorphous SiO₂": {"valence": -0.37, "conduction": 5.99}}, "G₀W₀ from HSE06, in the bulk crystal, on HSE06's scale, with no like correction to the defect's levels": {"known_error": "G₀W₀'s edges aren't shown to be better than the hybrids'. It has no vertex terms or vibrations, its gap of Si is 1.41 eV, or 26% over the 1.12 measured at room temperature, and a start from r²SCAN made seven crystals' gaps 6 to 15% narrower.", "β-Ga₂O₃": {"valence": -1.09, "conduction": 4.38}}}, "lowest held charges as the Fermi level rises through the gap of β-Ga₂O₃": {"HSE06": ["+1", "−1"], "HISS": ["+1", "−1"], "TASK": ["+1", "−1"], "r²SCAN": ["+1", "−1"]}, "charge_transition_levels": [{"charges": "+1/0", "against β-Ga₂O₃": {"over the conduction edge": ["HSE06", "HISS", "TASK", "r²SCAN"]}, "in_HSE06": {"both_charges_can_be_the_lowest": false, "mass_weighted_distortion_angstrom_root_u": 5.9, "that without the shift of the whole β-Ga₂O₃ against the rest": 5.4, "note": "The two charges differ in their bonds, so the distortion and any relaxation energy include that rebonding, which may have a barrier.", "from the edges of β-Ga₂O₃, eV": {"under_conduction": -1.44}, "from the edges of amorphous SiO₂, eV": {"over_valence": 6.03, "under_conduction": 1.44}, "eV in a cell of twice the area": 5.62}}, {"charges": "+1/−1", "eV": {"HSE06": 3.73, "HISS": 4.41, "TASK": 2.96, "r²SCAN": 2.77}, "against β-Ga₂O₃": {"in the gap": ["HSE06", "HISS", "TASK", "r²SCAN"]}, "in_HSE06": {"both_charges_can_be_the_lowest": true, "mass_weighted_distortion_angstrom_root_u": 9.0, "that without the shift of the whole β-Ga₂O₃ against the rest": 8.1, "note": "The two charges differ in their bonds, so the distortion and any relaxation energy include that rebonding, which may have a barrier.", "from the edges of β-Ga₂O₃, eV": {"over_valence": 3.73, "under_conduction": 0.46}, "from the edges of amorphous SiO₂, eV": {"over_valence": 4.13, "under_conduction": 3.34}, "eV in a cell of twice the area": 3.75}}, {"charges": "0/−1", "against β-Ga₂O₃": {"in the gap": ["HSE06", "HISS", "TASK", "r²SCAN"]}, "in_HSE06": {"both_charges_can_be_the_lowest": false, "mass_weighted_distortion_angstrom_root_u": 5.3, "note": "The two charges differ in their bonds, so the distortion and any relaxation energy include that rebonding, which may have a barrier.", "from the edges of β-Ga₂O₃, eV": {"under_conduction": 2.36}, "from the edges of amorphous SiO₂, eV": {"over_valence": 2.23, "under_conduction": 5.24}, "at the fixed atoms of charge 0": {"vertical_level_eV": 4.12, "relaxation_energy_eV": 2.28}, "at the fixed atoms of charge −1": {"vertical_level_eV": 0.62, "relaxation_energy_eV": 1.21}, "eV in a cell of twice the area": 1.87}}], "charge_states": [{"charge": "+1", "formation_energy_eV": {"HISS": -4.11, "r²SCAN": -2.52}, "in_HSE06": {"net_spin_moment_mu_B": 0, "atoms": [{"atom": "H250", "bonds_angstrom": {"O244": 0.963}, "iao_charge": 0.44}], "new_bonds_angstrom": {"O244–H250": 0.96}, "largest_move_of_a_host_atom_angstrom": {"within 5 Å": 0.51, "beyond": 0.38}, "included_correction_for_periodic_images_eV": 0.12, "near_atoms_angstrom": {"H250": [2.03, 0.06, -0.34], "Ga5": [-0.8, -0.47, 1.86], "O147": [0.98, -0.12, 1.88], "O244": [2.1, 1.02, -0.34], "O199": [-2.43, -0.6, 0.81], "Ga4": [1.58, 1.57, 1.73], "O238": [-2.28, 0.42], "O229": [-1.09, -2.16, -2.21], "O146": [-1.1, -2.21, 2.28], "O134": [-1.7, 0.75, 2.86], "Si172": [-3.33, 0.81, 0.88], "O236": [0.6, -0.54, -3.53], "Si160": [2.84, -1.6], "O140": [0.48, 2.76, 2.59], "O186": [-0.93, -0.09], "O194": [2.03, 1.56, -2.98], "Si179": [-0.12, -3.53]}}, "change of HSE06's formation energy in a cell of twice the area, eV": 0.01, "higher_forms_without_the_electronic_search": {"r²SCAN": [{"eV_higher": 0.63, "net_spin_moment_mu_B": 0}, {"eV_higher": 1.12, "net_spin_moment_mu_B": 0, "new_bonds_angstrom": {"O226–H250": 0.97}}, {"eV_higher": 1.18, "net_spin_moment_mu_B": 0, "new_bonds_angstrom": {"O195–H250": 0.98}}, {"eV_higher": 1.34, "net_spin_moment_mu_B": 0, "new_bonds_angstrom": {"O201–H250": 0.98}}]}}, {"charge": "0", "in_HSE06": {"net_spin_moment_mu_B": 1, "atoms": [{"atom": "H250", "bonds_angstrom": {}, "iao_charge": 0.13}], "largest_move_of_a_host_atom_angstrom": {"within 5 Å": 0.11, "beyond": 0.07}, "hirshfeld_spins": {"H250": 0.56, "Ga5": 0.14, "O147": 0.12}, "hyperfine_couplings_MHz": [{"atom": "H250", "isotope": "H-1", "isotropic": 1231.1, "principal_values": [1222.7, 1229.0, 1241.4]}, {"atom": "Ga5", "isotope": "Ga-69", "isotropic": -145.0, "principal_values": [-168.7, -161.2, -105.0]}, {"atom": "O147", "isotope": "O-17", "isotropic": -41.3, "principal_values": [-85.3, -20.0, -18.5]}, {"atom": "O244", "isotope": "O-17", "isotropic": -37.6, "principal_values": [-51.9, -30.7, -30.3]}], "localised_orbitals": [{"eV": 3.54, "spin": "down", "filling": 0.0, "share_on_the_near_atoms": 0.92, "largest_shares": {"H250": 0.54, "O147": 0.12, "Ga5": 0.1}}], "included_correction_for_periodic_images_eV": 0.0, "near_atoms_angstrom": {"H250": [0.0, 0.0, 0.0], "Ga5": [-0.7, -0.46, 1.77], "O244": [1.78, 1.35, -0.3], "O147": [1.06, -0.07, 2.11], "O199": [-2.44, -0.64, 0.8], "Ga4": [1.65, 1.58, 1.52], "O238": [-2.29, 1.96, 0.4], "O229": [-1.03, -2.19, -2.2], "O146": [-1.03, -2.19, 2.26], "O134": [-1.64, 0.72, 2.82], "Si172": [-3.32, 0.78, 0.87], "Si160": [2.7, 1.88, -1.51], "O236": [0.53, -0.51, -3.57], "O140": [0.57, 2.76, 2.56], "O194": [1.98, 1.57, -2.97], "O186": [-0.84, -3.86, -0.11], "Si179": [-0.16, -1.96, -3.57]}}, "change of HSE06's formation energy in a cell of twice the area, eV": 0.0, "higher_forms_without_the_electronic_search": {"r²SCAN": [{"eV_higher": 0.36, "net_spin_moment_mu_B": 1}]}}, {"charge": "−1", "formation_energy_eV": {"HSE06": 4.01, "HISS": 4.7, "r²SCAN": 3.03}, "in_HSE06": {"net_spin_moment_mu_B": 0, "atoms": [{"atom": "H250", "bonds_angstrom": {"Ga5": 1.536}, "iao_charge": -0.12}, {"atom": "Ga5", "bonds_angstrom": {"H250": 1.536, "O146": 1.874, "O147": 1.898, "O134": 1.923}, "bond_angles_degrees": [98.2, 99.1, 101.3, 105.6, 122.2, 126.1], "iao_charge": 0.89, "iao_charge_in_the_clean_stack": 1.21}, {"atom": "O199", "bonds_angstrom": {"Si172": 1.62, "Ga1": 1.884}, "bond_angles_degrees": [136.2], "iao_charge_in_the_clean_stack": -0.81}], "new_bonds_angstrom": {"Ga5–H250": 1.54}, "broken_bonds_angstrom": {"Ga5–O199": 2.45}, "largest_move_of_a_host_atom_angstrom": {"within 5 Å": 0.53, "beyond": 0.38}, "localised_orbitals": [{"eV": 1.22, "spin": "both", "filling": 1.0, "share_on_the_near_atoms": 0.84, "largest_shares": {"H250": 0.37, "O147": 0.16, "O199": 0.12, "Ga5": 0.07}}], "included_correction_for_periodic_images_eV": 0.05, "near_atoms_angstrom": {"H250": [-0.38, -0.02, 0.07], "Ga5": [-0.57, -0.41, 1.55], "O244": [2.0, 1.39, -0.29], "O147": [1.15, -0.03, 2.26], "Ga4": [1.72, 1.53, 1.52], "O199": [-2.87, -0.73, 0.75], "O238": [-2.44, 1.91, 0.42], "O146": [-1.02, -2.11, 2.19], "O134": [-1.61, 0.66, 2.76], "O229": [-1.01, -2.23, -2.21], "O236": [0.5, -0.51, -3.59], "Si172": [-3.51, 0.75, 0.87], "Si160": [2.74, 1.95, -1.59], "O140": [0.61, 2.74, 2.54], "O194": [1.91, 1.59, -2.99], "Ga1": [-2.8, -2.28, 1.82], "O186": [-3.98, -0.17], "Si179": [-0.17, -1.97, -3.59]}}, "change of HSE06's formation energy in a cell of twice the area, eV": 0.03, "higher_forms_without_the_electronic_search": {"r²SCAN": [{"eV_higher": 0.97, "net_spin_moment_mu_B": 0, "new_bonds_angstrom": {"Si161–H250": 1.47}}, {"eV_higher": 1.73, "net_spin_moment_mu_B": 0, "new_bonds_angstrom": {"Si151–H250": 1.48}}, {"net_spin_moment_mu_B": 0, "new_bonds_angstrom": {"Si155–H250": 1.48}}, {"eV_higher": 2.07, "net_spin_moment_mu_B": 0, "new_bonds_angstrom": {"Si179–H250": 1.5}}, {"eV_higher": 2.34, "net_spin_moment_mu_B": 0, "new_bonds_angstrom": {"Ga56–O245": 2.06, "Si162–H250": 1.48}, "broken_bonds_angstrom": {"Ga56–O102": 2.85}}, {"eV_higher": 2.73, "net_spin_moment_mu_B": 0, "new_bonds_angstrom": {"Si183–H250": 1.49}}, {"eV_higher": 2.87, "net_spin_moment_mu_B": 0, "new_bonds_angstrom": {"Si170–H250": 1.73, "Si178–H250": 1.6}}]}}], "agreement_of_the_functionals": {"formation_energies_of_one_sign": "3 of 3"}, "run_times": ["r²SCAN relaxation in our DFT code (249 atoms): 51 s on 16 vCPUs (AMD EPYC).", "search of the defect's forms with the learned potential PET-MAD, 2 runs (250 atoms): 404 to 654 s each on 16 vCPUs (AMD EPYC).", "r²SCAN single point with a search for lower states in our DFT code (249 atoms): 101 s on 16 vCPUs (AMD EPYC).", "r²SCAN rough single points on the proposed forms in our DFT code, 5 runs (250 atoms): 38 to 160 s each on 16 vCPUs (AMD EPYC 9755, Intel Xeon 6975P-C).", "r²SCAN relaxation in our DFT code, 27 runs (249 to 250 atoms): 11 to 46 s each on one H100.", "relaxations with a learned potential, and not DFT, 6 runs (250 atoms): 10 to 26 s each on one shared H100.", "r²SCAN single point with a search for lower states in our DFT code, 3 runs (250 atoms): 12 to 14 s each on one H100.", "HSE06 relaxation in our DFT code (249 atoms): 293 s on 16 vCPUs (AMD EPYC).", "HSE06 single point with a search for lower states in our DFT code (249 atoms): 37 s on one H200.", "HSE06 relaxation in our DFT code, 6 runs (250 to 499 atoms): 16 to 63 s each on one H100.", "HSE06 single point with a search for lower states in our DFT code, 5 runs (250 atoms): 35 to 116 s each on one H100.", "HISS single point with a search for lower states in our DFT code, 4 runs (249 to 250 atoms): 50 to 61 s each on one H100.", "TASK single point with a search for lower states in our DFT code, 3 runs (250 atoms): 12 to 14 s each on one H100.", "TASK single point with a search for lower states in our DFT code (249 atoms): 143 s on 16 vCPUs (AMD EPYC).", "HSE06 relaxation in our DFT code (498 atoms): 26 s on one H200."]}